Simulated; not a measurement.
{"formula": "RbPdPuTe3", "space_group": "P2_1/m", "property": "plasma frequency and Fermi velocity", "method": {"name": "r²SCAN+rVV10", "program": "The DFT code and BoltzTraP2 26.3.1", "known_error": "In our tests on 28 metals, its plasma frequencies missed the measured ones by 13% in the median and were mostly too high, most of all in the magnets Fe and FeSn, at 1.7 and 2.6 times the measured."}, "notes": ["BoltzTraP2 interpolated the bands from 1048 irreducible k-points. The sums over the Fermi surface are at 300 K, without spin–orbit coupling. The plasma frequency is Drude's, unscreened. All electrons are taken to have one mean free path λ, which isn't calculated. Correlations that make electrons heavier are left out.", "In reality an actinide's 5f bands are much changed by spin–orbit coupling and by correlation, which are left out, so these figures are only a rough guide wherever those bands reach the Fermi level.", "These are the figures of the magnetic order that is given, and can change much with that order.", "The remaining notes are on the crystal's structure and ground state.", "A partly filled 5f shell has several states in r²SCAN, and a calculation can end in one that is up to 0.1 eV per atom above the lowest, with another gap and another ranking of the magnetic orders. In our tests, r²SCAN's volumes for metals with moments on plutonium ran from 6% too small to 10% too large.", "The ground state's moments on plutonium are the spins alone, without the orbital moments that spin–orbit coupling brings. The real moments on plutonium, and their order, may be quite different, and in many such metals they vanish.", "DFT can miss strong correlation in the 5f bands of plutonium, so the real states at the Fermi level may be quite different.", "r²SCAN+rVV10 can give a metal moments that are too large, or that the real one lacks, and can choose the wrong order."], "caution": "Some of these results are doubtful; see the notes after them.", "values": {"plasma_frequency_eV": 1.22, "rms_fermi_velocity_1e5_m_per_s": 2.51, "resistivity_times_mean_free_path_1e-16_ohm_m2": 87.8, "lowest_plasma_frequency_eV": 0.21, "highest_plasma_frequency_eV": 2.06, "resistivity_times_mean_free_path_along_best_axis_1e-16_ohm_m2": 30.8, "resistivity_times_mean_free_path_along_worst_axis_1e-16_ohm_m2": null}, "structure": {"cell": {"a": 9.765, "b": 4.396, "c": 10.312, "beta": 111.18}, "sites": [["Rb", "2e", 0.2131, 0.25, 0.2494], ["Pd", "2e", 0.088, 0.25, 0.5933], ["Pu", "2e", 0.6874, 0.25, 0.1524], ["Te", "2e", 0.1042, 0.25, 0.8663], ["Te", "2e", 0.5326, 0.25, 0.8306], ["Te", "2e", 0.7971, 0.25, 0.468]], "relaxed_in": "r²SCAN+rVV10", "starting_structure": "a calculated one from the Alexandria database"}, "ground_state": {"method": "r²SCAN+rVV10", "program": "dft", "energy_above_hull_meV_per_atom": 103, "magnetic_order": "antiferromagnetic"}, "notes_on_the_results": {"notes": ["The plasma frequency is 2.06 eV along b, 0.40 at 2° from the normal to the ab plane and 0.21 at 2° from a, with a root mean square of 1.22. On their own k-mesh, these sums have 0.31 states per eV and atom at the Fermi level.", "The resistivity times λ is 30.8 × 10⁻¹⁶ Ω m² along b, 749 normal to the ab plane and 2700 along a, with a harmonic mean of 87.8. A product of over 999 isn't given as a value, since it is only rough, and the k-mesh's noise can make it far too low.", "Its free electrons move almost only along one direction. Such a metal often opens a gap by a Peierls distortion, which needs a larger cell or less symmetry than the relaxation allows.", "The remaining notes are on the crystal's structure and ground state.", "Against the structure on which the magnetic orders were first compared, the lowest one's relaxation strains the crystal by up to 1.7% and shifts atoms by up to 0.07 Å."]}, "run_times": {"this_property": ["r²SCAN+rVV10 single point with band energies, 8 runs (12 atoms, 216 k-points, spin-polarised): from 13 min (bands at 52 k-points) to 46 min (bands at 524 k-points) on 16 vCPUs, summing to 3.5 h.", "BoltzTraP2, band interpolation and Boltzmann transport, 4 runs (12 atoms, 16 bands): from 3 s (52 irreducible k-points) to 8 s (1,048 irreducible k-points) on 4 vCPUs (Intel Xeon), summing to 17 s.", "Together these used 57 vCPU-hours."]}}